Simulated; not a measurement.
{"formula": "CdIn4As4Se", "space_group": "R3m", "property": "point defect", "of": {"defect": "Cr on In's site", "site": ["In", "3a", 0, 0, 0.3986]}, "method": {"name": "HSE06 supercell at one k-point, with the atoms held where r²SCAN+rVV10 left them after a search in PBEsol, and corrected for its size", "program": "VASP 6.6.1, with our DFT code for the band gap and the permittivities, our DFT code for the step to the valence-band top, and pydefect 0.10.1 for the correction", "known_error": "Twelve levels of V to Ni in five semiconductors, none an oxide or halide, lay 0.2 eV too near the valence band on average and up to 0.75. Any check of this hybrid's levels against measurement, here or in the notes, used r²SCAN's step from the supercell's highest filled level to the valence-band top. None was repeated with the hybrid's own step, which is used here. That step is calculated in our DFT code, and is taken to be the same in VASP."}, "notes": ["Where Cr has a partly filled d or f shell, its levels are less sure, since its structures and spins come from semilocal functionals, and a hybrid too can misplace such a shell.", "Only the nearest neighbours are listed, so longer bonds may be left out."], "caution": "Some of these results are doubtful; see the notes after them.", "values": {"host_band_gap_eV": 0.43, "stable_charges": [1, 0], "transition_levels": [{"charges": "+1/0", "above_valence_band_eV": 0.04, "below_conduction_band_eV": 0.4}]}, "structure": {"cell": {"a": 4.299, "c": 52.852}, "sites": [["Cd", "3a", 0, 0, 0], ["In", "3a", 0, 0, 0.1983], ["In", "3a", 0, 0, 0.3986], ["In", "3a", 0, 0, 0.5978], ["In", "3a", 0, 0, 0.7984], ["As", "3a", 0, 0, 0.049], ["As", "3a", 0, 0, 0.2484], ["As", "3a", 0, 0, 0.4488], ["As", "3a", 0, 0, 0.8486], ["Se", "3a", 0, 0, 0.6474]], "relaxed_in": "r²SCAN+rVV10", "starting_structure": "a calculated one, made by putting other elements into a structure from the Materials Project or the Crystallography Open Database and relaxing it with the learned potential PET-OMat"}, "ground_state": {"method": "r²SCAN+rVV10", "program": "our DFT code", "energy_above_hull_meV_per_atom": 8, "magnetic_order": "none"}, "notes_on_the_results": {"notes": ["Charges from +3 to −3 were calculated, in a supercell of 70 atoms whose images lie 11.4 Å apart. There, at one mean-value k-point, away from Γ, VASP relaxed 40 defect structures with PBEsol, and then, with r²SCAN+rVV10, the best at each charge that the defect held. A relaxation stops, often at its first step in the second functional, once it is predicted to gain under 4 meV more in the first or 8 meV in the second, and that gain is counted. One that runs out of steps may have up to 50 meV left. The size correction (after Kumagai and Oba) uses a static permittivity of 12.9 to 13.0 by axis, from our DFT code's perturbation theory with r²SCAN. That functional gives this crystal a direct gap of only 0.16 eV, so the permittivity is a rough one, from a coarse k-mesh that avoids the points of high symmetry. Of three sites it is on the one that is lowest at a charge of +3, by 0.11 and 0.27 eV in PBEsol. Its other charges were started only there, and on another site its levels may differ. Of the four sites that In has, only three were calculated.", "VASP then ran HSE06 on four of the defect's structures and on the perfect cell, with the atoms held. Those are the states that were stable in r²SCAN or might become so, with any other spin that lay lowest in PBEsol but that neither of the two could hold, and the hybrid hasn't tested any other charge. The valence-band top is the perfect cell's highest level, moved by HSE06's own step from its k-point to the true top, and the gap of 0.4 eV is HSE06's by our DFT code. The step from the perfect cell's highest filled level to the valence-band top is 0.24 eV, by two HSE06 runs in our DFT code on r²SCAN+rVV10's structures: the perfect supercell at its one k-point, and the crystal's own cell on a k-mesh. Having only one k-point shifts that level, usually downwards through the exact exchange, and counting the step from it cancels that error.", "As the Fermi level rises through the gap, the defect's charge goes from +1 to 0. (+1/0) lies 0.04 eV above the valence-band top and 0.40 eV below the conduction-band bottom. No negative state was found to be stable in the gap (though the crossing (0/−1) lies only 0.30 eV inside the conduction band).", "Counting from the valence-band top, the study from r²SCAN+rVV10's energies, in the same gap, has (+1/0) at 0.23 eV.", "At a charge of +1, with two unpaired electrons and 79% of the atoms' spin on one Cr, it has 4 As at 2.43 Å, where In had 4 As at 2.63 Å. At a charge of 0, with three unpaired electrons and 86% of the atoms' spin on one Cr, it has 4 As at 2.45 to 2.48 Å, where In had 4 As at 2.63 Å.", "In HSE06 some of the charge is in a band at a charge of +3, so that state is left out.", "The level (+1/0) lies so near the valence-band top that the charge +1 may not be stable.", "The remaining notes are on the crystal's structure and ground state.", "In r²SCAN+rVV10, a gap as narrow as this crystal's is often half the real one, or less."]}, "run_times": {"this_property": ["Our DFT code, r²SCAN single point, 2 runs (10 atoms): 9 s (49 k-points) and 22 s (169 k-points) on 4 vCPUs (AMD EPYC).", "Our DFT code, r²SCAN single point with band energies, 3 runs (10 atoms, 100 k-points): from 14 s (bands at 8 k-points) to 24 s (bands at 55 k-points) on 4 vCPUs (AMD EPYC), summing to 55 s.", "Our DFT code, HSE06 single point (10 atoms, 64 k-points): 96 s on 16 vCPUs (Intel Xeon).", "Our DFT code, HSE06 single point with band energies (10 atoms, 64 k-points, bands at 3 k-points): 1.9 min on 16 vCPUs (Intel Xeon 6975P-C).", "Our DFT code, r²SCAN single point with band energies (10 atoms, 100 k-points, bands at 4 k-points): 31 s on 4 vCPUs (Intel Xeon Platinum 8124M).", "Our DFT code, r²SCAN DFPT permittivity and Born charges with their ground state (10 atoms, 25 k-points): 6.9 min on 4 vCPUs (AMD EPYC).", "Our DFT code, r²SCAN DFPT Γ-point phonons with their ground state (10 atoms, 25 k-points): 43 min on 4 vCPUs (Intel Xeon Platinum 8488C).", "pydefect, finite-size charge corrections, 46 runs: 1 to 3 s each on 4 vCPUs, summing to 85 s.", "Our DFT code, HSE06 single point of the perfect supercell for the step to the valence-band top (70 atoms, 1 k-point): 20 s on 16 vCPUs (Intel Xeon).", "Our DFT code, HSE06 single point with band edges for the step to the valence-band top (10 atoms, 98 k-points): 20 s on 16 vCPUs (Intel Xeon).", "Its runs, timed or not, include those on the perfect crystal, and the semilocal search for the defect's structures."]}}